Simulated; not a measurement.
{"material": "amorphous Sc₀.₈Ta₀.₂O₁.₇ on InAs", "family": "amorphous insulators on silicon, germanium and other cubic channels", "design": {"channel": "InAs", "host": "Sc", "guest": "Ta", "share": 0.2, "nitrogen": 0}, "what": "one periodic stack of amorphous Sc₀.₈Ta₀.₂O₁.₇ and InAs(001), with two interfaces", "formula": "In48Sc48Ta12As40O114", "method": "A stack is periodic, with two abrupt interfaces on InAs(001), and has no native oxide, interlayer, hydrogen or fixed charge. Both of the channel's faces end in In. The insulator has just enough extra anions to take the electrons of the faces' cut bonds. The insulator was melted and quenched between the faces by the learned potential PET-MAD, with every mass set to 25 u, under restraints that keep the channel whole, its back bonds free of anions, the anions apart and the film unpolarised. Then r²SCAN relaxed it for up to about eight steps at one k-point, with the channel's inner planes held, and lined up the two sides by the potentials at their atoms. The insulator's edges are medians over 5 cells of the glass alone, which PET-MAD quenched and r²SCAN relaxed. They are from PBE0 with 1/ε∞ of exact exchange, in one snapshot of PET-MAD's zero-point and 300 K vibrations. The channel's edges are HSE06's at r²SCAN's lattice, with the valence edge raised as spin–orbit coupling raises r²SCAN's. The code is our DFT code, but for the channel's lattice and spin–orbit shift and the glass's ε∞, which are VASP's.", "check_against_measurements": {"summary": "This method failed its check, against internal photoemission from one group on 12 channels and photoemission from seven groups on silicon. Between channels, a change in the insulator's conduction edge over the channel's valence edge was 0.68 eV off (root mean square), where 0.5 was allowed and predicting no change gives 0.70. A change of insulator was 0.69 eV off for electrons, against 0.64, and 0.87 for holes, against 0.92. Without silica, both were about twice as far off as predicting no change. Against internal photoemission, the conduction edges of insulators other than silica lay 0.5 eV too low on silicon, on average, and 0.5 eV too high on germanium. Barriers for holes were 0.7 eV too high on average, and Al₂O₃'s and HfO₂'s on silicon 0.9 to 2.3 eV too high. Nine of the alloy channels weren't compared, SiGe among them. The channel's gap, which the barrier for electrons subtracts, is unchecked, as are the density, the permittivity and the bonds.", "properties": {}}, "caveats": ["The potential feels no long-range field, and it sets where the ions near the interface end up, and so the interface's dipole. Melting eight pairs again in r²SCAN moved their mean barriers by up to 0.7 eV, and the standard errors leave that out.", "A stack has a gap if r²SCAN gives it over 0.3 eV at its one k-point. The others are averaged in, and the mean is unsound if they are the majority.", "By our own rule, a cell is partly crystallised if its cations' strongest Bragg peak is over half a perfect crystal's. Glassy ones have 0.15 to 0.4 of it, and some lie between.", "The hybrid's gaps of these glasses can miss those of real films by about 2 eV either way. Silica's is 9.9 eV against a measured 8.9 (Afanas'ev and Stesmans, 2000)."], "this_stack": {"electron_barrier_ev": 3.62, "hole_barrier_ev": 1.951, "r2scan_gap_at_one_k_point_ev": 1.173}, "mean_of_all_stacks": {"electron_barrier_ev": 3.266, "hole_barrier_ev": 2.305, "percent_with_a_gap": 100.0}, "partly_crystallised": false, "strongest_bragg_peak_of_the_cations": 0.237, "mean_atom_of_the_channel_faces": {"bonds_to_insulator_anions": 2.25, "bonds_to_insulator_cations": 0.312, "bonds_along_the_face": 0.0, "share_with_under_four_bonds": 0.062}, "largest_force_left_ev_angstrom": 0.116, "quench_ps": 14.1, "structure_from_learned_potential": {"lattice_angstrom": [[12.219, 0.0, 0.0], [0.0, 12.219, 0.0], [0.0, 0.0, 34.589]], "sites_fractional": [["In", 0.0197, 0.0827, 0.4551], ["In", 0.2918, 0.2435, 0.4424], ["In", 0.0284, 0.5268, 0.4434], ["In", 0.2411, 0.7479, 0.4413], ["In", 0.5181, 0.038, 0.4598], ["In", 0.737, 0.2403, 0.427], ["In", 0.4788, 0.4872, 0.4368], ["In", 0.695, 0.7123, 0.442], ["As", 0.1368, 0.3731, 0.4035], ["As", 0.3945, 0.1107, 0.3969], ["As", 0.116, 0.8963, 0.4078], ["As", 0.3698, 0.6306, 0.3963], ["As", 0.619, 0.3827, 0.392], ["As", 0.8888, 0.1234, 0.3949], ["As", 0.613, 0.8812, 0.4042], ["As", 0.8738, 0.6311, 0.4018], ["In", 0.0092, 0.2592, 0.3535], ["In", 0.2488, 0.9969, 0.3556], ["In", 0.0022, 0.7599, 0.3567], ["In", 0.2463, 0.4985, 0.3534], ["In", 0.4982, 0.2471, 0.3511], ["In", 0.7472, 0.9892, 0.3553], ["In", 0.5037, 0.7566, 0.3539], ["In", 0.7581, 0.5068, 0.3527], ["As", 0.125, 0.125, 0.3091], ["As", 0.375, 0.375, 0.3091], ["As", 0.125, 0.625, 0.3091], ["As", 0.375, 0.875, 0.3091], ["As", 0.625, 0.125, 0.3091], ["As", 0.875, 0.375, 0.3091], ["As", 0.625, 0.625, 0.3091], ["As", 0.875, 0.875, 0.3091], ["In", 0.0, 0.0, 0.2649], ["In", 0.25, 0.25, 0.2649], ["In", 0.0, 0.5, 0.2649], ["In", 0.25, 0.75, 0.2649], ["In", 0.5, 0.0, 0.2649], ["In", 0.75, 0.25, 0.2649], ["In", 0.5, 0.5, 0.2649], ["In", 0.75, 0.75, 0.2649], ["As", 0.125, 0.375, 0.2208], ["As", 0.375, 0.125, 0.2208], ["As", 0.125, 0.875, 0.2208], ["As", 0.375, 0.625, 0.2208], ["As", 0.625, 0.375, 0.2208], ["As", 0.875, 0.125, 0.2208], ["As", 0.625, 0.875, 0.2208], ["As", 0.875, 0.625, 0.2208], ["In", 0.0, 0.25, 0.1766], ["In", 0.25, 0.0, 0.1766], ["In", 0.0, 0.75, 0.1766], ["In", 0.25, 0.5, 0.1766], ["In", 0.5, 0.25, 0.1766], ["In", 0.75, 0.0, 0.1766], ["In", 0.5, 0.75, 0.1766], ["In", 0.75, 0.5, 0.1766], ["As", 0.125, 0.125, 0.1325], ["As", 0.375, 0.375, 0.1325], ["As", 0.125, 0.625, 0.1325], ["As", 0.375, 0.875, 0.1325], ["As", 0.625, 0.125, 0.1325], ["As", 0.875, 0.375, 0.1325], ["As", 0.625, 0.625, 0.1325], ["As", 0.875, 0.875, 0.1325], ["In", 0.0034, 0.0013, 0.087], ["In", 0.2476, 0.2507, 0.0848], ["In", 0.0034, 0.497, 0.0889], ["In", 0.2468, 0.7562, 0.0876], ["In", 0.4934, 0.0066, 0.0861], ["In", 0.7476, 0.2543, 0.0859], ["In", 0.5016, 0.4991, 0.0853], ["In", 0.7471, 0.7527, 0.0909], ["As", 0.1372, 0.3953, 0.0392], ["As", 0.3638, 0.1267, 0.0351], ["As", 0.1394, 0.8931, 0.0428], ["As", 0.3752, 0.6312, 0.041], ["As", 0.6197, 0.3721, 0.0369], ["As", 0.8927, 0.1474, 0.0394], ["As", 0.6368, 0.8867, 0.0476], ["As", 0.8649, 0.6178, 0.0487], ["In", 0.9963, 0.302, 0.9938], ["In", 0.2852, 0.9914, 0.9778], ["In", 0.0088, 0.7425, 0.0176], ["In", 0.2525, 0.5253, 0.9893], ["In", 0.4718, 0.2674, 0.99], ["In", 0.7465, 0.0362, 0.0035], ["In", 0.5034, 0.7651, 0.0044], ["In", 0.7578, 0.4972, 0.9973], ["O", 0.1283, 0.4945, 0.8526], ["O", 0.813, 0.2821, 0.5546], ["O", 0.1559, 0.6182, 0.4705], ["O", 0.0862, 0.1206, 0.8875], ["O", 0.1394, 0.2229, 0.8194], ["O", 0.1947, 0.9768, 0.8308], ["O", 0.8174, 0.5409, 0.7927], ["O", 0.0057, 0.8802, 0.7841], ["O", 0.096, 0.1766, 0.6801], ["O", 0.2568, 0.2983, 0.8912], ["Sc", 0.4343, 0.0267, 0.654], ["O", 0.2955, 0.9707, 0.5404], ["O", 0.1751, 0.3092, 0.7447], ["O", 0.5083, 0.936, 0.5812], ["O", 0.4053, 0.3611, 0.4671], ["O", 0.1835, 0.6609, 0.5838], ["O", 0.8683, 0.8513, 0.5374], ["O", 0.9497, 0.157, 0.7503], ["O", 0.1236, 0.0791, 0.5611], ["Ta", 0.5556, 0.7678, 0.697], ["Sc", 0.3667, 0.4051, 0.914], ["Sc", 0.276, 0.66, 0.7286], ["O", 0.0499, 0.853, 0.8877], ["Sc", 0.7031, 0.8711, 0.5368], ["O", 0.5742, 0.5131, 0.7829], ["O", 0.9368, 0.5957, 0.7272], ["Sc", 0.7567, 0.6748, 0.6126], ["Sc", 0.9368, 0.4854, 0.8352], ["O", 0.2657, 0.857, 0.7588], ["Sc", 0.4206, 0.1225, 0.8907], ["O", 0.8267, 0.5912, 0.6599], ["Sc", 0.8185, 0.1919, 0.6051], ["Sc", 0.6976, 0.5817, 0.8939], ["Sc", 0.1368, 0.5751, 0.7989], ["O", 0.0411, 0.2981, 0.9329], ["Sc", 0.2324, 0.189, 0.7104], ["Ta", 0.8653, 0.4558, 0.7475], ["O", 0.2777, 0.5636, 0.6807], ["O", 0.1371, 0.672, 0.9821], ["O", 0.6601, 0.1314, 0.4662], ["Sc", 0.7156, 0.0421, 0.6875], ["Ta", 0.3292, 0.254, 0.611], ["O", 0.7312, 0.4904, 0.5294], ["Sc", 0.4615, 0.289, 0.5176], ["Ta", 0.2337, 0.1106, 0.8022], ["O", 0.3388, 0.1892, 0.7684], ["Ta", 0.2163, 0.5965, 0.8815], ["O", 0.5975, 0.7885, 0.9536], ["O", 0.6342, 0.7294, 0.7449], ["Sc", 0.4988, 0.5047, 0.8371], ["O", 0.431, 0.7032, 0.7177], ["O", 0.4862, 0.178, 0.6181], ["Sc", 0.5762, 0.4011, 0.7423], ["O", 0.0724, 0.8747, 0.5818], ["O", 0.5393, 0.9115, 0.5007], ["O", 0.6914, 0.1018, 0.6278], ["O", 0.8826, 0.7993, 0.7189], ["O", 0.1813, 0.2754, 0.606], ["O", 0.6603, 0.892, 0.6999], ["O", 0.828, 0.4939, 0.8802], ["Sc", 0.8814, 0.3643, 0.9129], ["O", 0.7238, 0.7224, 0.5029], ["Sc", 0.9591, 0.9944, 0.7424], ["Sc", 0.0759, 0.1613, 0.6207], ["O", 0.9381, 0.5302, 0.4942], ["O", 0.946, 0.7765, 0.9605], ["O", 0.0503, 0.6448, 0.9025], ["O", 0.4731, 0.2518, 0.9278], ["O", 0.7935, 0.7288, 0.8941], ["Sc", 0.4205, 0.8598, 0.5346], ["Ta", 0.9303, 0.6868, 0.6805], ["O", 0.0462, 0.701, 0.531], ["O", 0.3022, 0.8404, 0.6051], ["O", 0.5587, 0.3949, 0.6765], ["Sc", 0.6116, 0.2898, 0.8962], ["O", 0.018, 0.4541, 0.7841], ["O", 0.609, 0.2532, 0.7683], ["O", 0.2344, 0.5074, 0.9294], ["O", 0.733, 0.4574, 0.719], ["O", 0.5196, 0.4542, 0.5428], ["O", 0.1553, 0.9104, 0.9493], ["O", 0.9272, 0.0538, 0.6015], ["Sc", 0.1624, 0.9808, 0.892], ["O", 0.5507, 0.0944, 0.6863], ["Sc", 0.945, 0.7243, 0.7723], ["O", 0.9203, 0.0785, 0.5041], ["Sc", 0.9725, 0.9444, 0.6478], ["O", 0.6673, 0.7777, 0.5822], ["O", 0.4787, 0.8649, 0.66], ["Ta", 0.213, 0.9598, 0.5919], ["Sc", 0.0332, 0.2917, 0.7713], ["O", 0.2411, 0.729, 0.9133], ["O", 0.0618, 0.9197, 0.7028], ["O", 0.1186, 0.6996, 0.7614], ["O", 0.3793, 0.4066, 0.9722], ["O", 0.5639, 0.4457, 0.8878], ["O", 0.1677, 0.152, 0.4748], ["Sc", 0.6058, 0.6031, 0.5228], ["Ta", 0.1039, 0.7631, 0.9369], ["O", 0.3274, 0.272, 0.6685], ["O", 0.4807, 0.6969, 0.5503], ["O", 0.4021, 0.1451, 0.4903], ["O", 0.4059, 0.64, 0.6199], ["Sc", 0.1573, 0.8294, 0.802], ["O", 0.0622, 0.6737, 0.6527], ["O", 0.2069, 0.6954, 0.836], ["O", 0.2719, 0.5384, 0.7705], ["Sc", 0.7461, 0.8538, 0.749], ["Sc", 0.5873, 0.084, 0.58], ["Ta", 0.107, 0.2678, 0.8837], ["Sc", 0.964, 0.9838, 0.5512], ["Sc", 0.6623, 0.3881, 0.5699], ["O", 0.1248, 0.0004, 0.6365], ["O", 0.9779, 0.3362, 0.8617], ["O", 0.3411, 0.2466, 0.5532], ["Sc", 0.4037, 0.5382, 0.5739], ["O", 0.8879, 0.0381, 0.683], ["Sc", 0.8559, 0.4023, 0.5145], ["Sc", 0.7752, 0.7673, 0.948], ["O", 0.4358, 0.9084, 0.9763], ["O", 0.884, 0.64, 0.5773], ["O", 0.844, 0.3269, 0.7802], ["O", 0.3082, 0.0298, 0.693], ["O", 0.7208, 0.6029, 0.9528], ["O", 0.3583, 0.5345, 0.8699], ["Sc", 0.384, 0.4351, 0.6736], ["O", 0.5269, 0.9978, 0.9027], ["O", 0.5939, 0.0834, 0.9784], ["O", 0.7504, 0.2072, 0.7013], ["Sc", 0.258, 0.6858, 0.6383], ["Sc", 0.6983, 0.4643, 0.6564], ["O", 0.8785, 0.4048, 0.971], ["Sc", 0.9443, 0.7367, 0.8712], ["O", 0.5987, 0.2313, 0.5444], ["O", 0.9559, 0.3612, 0.717], ["O", 0.2848, 0.5337, 0.5338], ["O", 0.8917, 0.7941, 0.638], ["O", 0.9826, 0.65, 0.8246], ["O", 0.2428, 0.7914, 0.6851], ["Sc", 0.8838, 0.6787, 0.5227], ["Ta", 0.5741, 0.9505, 0.9494], ["O", 0.2876, 0.7665, 0.5046], ["Sc", 0.7647, 0.1919, 0.7585], ["O", 0.58, 0.5967, 0.4661], ["O", 0.1705, 0.0572, 0.7534], ["Ta", 0.214, 0.9198, 0.713], ["O", 0.6136, 0.6905, 0.6554], ["O", 0.3849, 0.4037, 0.6119], ["Sc", 0.5972, 0.2314, 0.6586], ["Sc", 0.9372, 0.2145, 0.6909], ["O", 0.3588, 0.1164, 0.8362], ["Sc", 0.3099, 0.3792, 0.7702], ["O", 0.8175, 0.2943, 0.4764], ["O", 0.6137, 0.6277, 0.8462], ["O", 0.424, 0.3647, 0.8135], ["O", 0.759, 0.2711, 0.9132], ["Ta", 0.197, 0.6555, 0.5258], ["Sc", 0.7624, 0.1616, 0.5122], ["Sc", 0.2549, 0.1221, 0.5244], ["O", 0.4148, 0.3999, 0.7293], ["O", 0.7079, 0.3236, 0.6245], ["O", 0.6708, 0.5307, 0.6044], ["O", 0.9387, 0.2503, 0.6341], ["O", 0.7961, 0.7676, 0.7942], ["Sc", 0.6818, 0.6382, 0.794], ["O", 0.721, 0.0367, 0.5484], ["O", 0.3054, 0.0825, 0.6126], ["Sc", 0.5099, 0.773, 0.6087], ["O", 0.552, 0.1945, 0.8562], ["Sc", 0.0256, 0.7195, 0.5925], ["Sc", 0.4805, 0.2163, 0.8054], ["O", 0.7386, 0.9369, 0.953], ["O", 0.2974, 0.0498, 0.9198], ["O", 0.7776, 0.0185, 0.7516]]}, "structure_after_r2scan": {"lattice_angstrom": [[12.219, 0.0, 0.0], [0.0, 12.219, 0.0], [0.0, 0.0, 34.589]], "sites_fractional": [["In", 0.0151, 0.0807, 0.4563], ["In", 0.2915, 0.231, 0.4435], ["In", 0.0238, 0.5187, 0.4432], ["In", 0.2377, 0.739, 0.4422], ["In", 0.5158, 0.0263, 0.461], ["In", 0.7342, 0.2324, 0.4277], ["In", 0.4729, 0.4777, 0.4376], ["In", 0.6895, 0.7008, 0.4433], ["As", 0.1354, 0.366, 0.4043], ["As", 0.3949, 0.1033, 0.3965], ["As", 0.1146, 0.8907, 0.4087], ["As", 0.3679, 0.6248, 0.3967], ["As", 0.6178, 0.3775, 0.393], ["As", 0.8874, 0.1178, 0.3948], ["As", 0.612, 0.8731, 0.4053], ["As", 0.8712, 0.6277, 0.4023], ["In", 0.0066, 0.2565, 0.3541], ["In", 0.2459, 0.9939, 0.3562], ["In", 0.0001, 0.7571, 0.3575], ["In", 0.2427, 0.4943, 0.3541], ["In", 0.4955, 0.2445, 0.3517], ["In", 0.7438, 0.9855, 0.3559], ["In", 0.501, 0.753, 0.3544], ["In", 0.7556, 0.5036, 0.3534], ["As", 0.125, 0.125, 0.3091], ["As", 0.375, 0.375, 0.3091], ["As", 0.125, 0.625, 0.3091], ["As", 0.375, 0.875, 0.3091], ["As", 0.625, 0.125, 0.3091], ["As", 0.875, 0.375, 0.3091], ["As", 0.625, 0.625, 0.3091], ["As", 0.875, 0.875, 0.3091], ["In", 0.0, 0.0, 0.2649], ["In", 0.25, 0.25, 0.2649], ["In", 0.0, 0.5, 0.2649], ["In", 0.25, 0.75, 0.2649], ["In", 0.5, 0.0, 0.2649], ["In", 0.75, 0.25, 0.2649], ["In", 0.5, 0.5, 0.2649], ["In", 0.75, 0.75, 0.2649], ["As", 0.125, 0.375, 0.2208], ["As", 0.375, 0.125, 0.2208], ["As", 0.125, 0.875, 0.2208], ["As", 0.375, 0.625, 0.2208], ["As", 0.625, 0.375, 0.2208], ["As", 0.875, 0.125, 0.2208], ["As", 0.625, 0.875, 0.2208], ["As", 0.875, 0.625, 0.2208], ["In", 0.0, 0.25, 0.1766], ["In", 0.25, 0.0, 0.1766], ["In", 0.0, 0.75, 0.1766], ["In", 0.25, 0.5, 0.1766], ["In", 0.5, 0.25, 0.1766], ["In", 0.75, 0.0, 0.1766], ["In", 0.5, 0.75, 0.1766], ["In", 0.75, 0.5, 0.1766], ["As", 0.125, 0.125, 0.1325], ["As", 0.375, 0.375, 0.1325], ["As", 0.125, 0.625, 0.1325], ["As", 0.375, 0.875, 0.1325], ["As", 0.625, 0.125, 0.1325], ["As", 0.875, 0.375, 0.1325], ["As", 0.625, 0.625, 0.1325], ["As", 0.875, 0.875, 0.1325], ["In", 0.0028, 0.0012, 0.0868], ["In", 0.2495, 0.2478, 0.0849], ["In", 0.0026, 0.4965, 0.0889], ["In", 0.2479, 0.7549, 0.087], ["In", 0.4927, 0.0068, 0.0856], ["In", 0.7465, 0.2534, 0.0853], ["In", 0.5008, 0.4984, 0.0849], ["In", 0.7481, 0.7513, 0.091], ["As", 0.1336, 0.3893, 0.0407], ["As", 0.3579, 0.1177, 0.0355], ["As", 0.1364, 0.89, 0.042], ["As", 0.3691, 0.6243, 0.0405], ["As", 0.6163, 0.3687, 0.0365], ["As", 0.8881, 0.1409, 0.039], ["As", 0.6336, 0.8815, 0.048], ["As", 0.8614, 0.6137, 0.0489], ["In", 0.9941, 0.2934, 0.9947], ["In", 0.2734, 0.9762, 0.9778], ["In", 0.0033, 0.7392, 0.0171], ["In", 0.2398, 0.518, 0.9888], ["In", 0.4617, 0.2633, 0.9916], ["In", 0.7427, 0.0266, 0.0029], ["In", 0.4995, 0.7583, 0.0052], ["In", 0.7572, 0.4915, 0.9969], ["O", 0.1201, 0.4786, 0.8526], ["O", 0.8098, 0.2675, 0.5549], ["O", 0.1522, 0.6084, 0.4697], ["O", 0.0727, 0.0986, 0.8882], ["O", 0.1334, 0.2009, 0.8203], ["O", 0.1911, 0.9578, 0.8309], ["O", 0.814, 0.5168, 0.7941], ["O", 0.0033, 0.8609, 0.7838], ["O", 0.0929, 0.1589, 0.6805], ["O", 0.2483, 0.2746, 0.8923], ["Sc", 0.4305, 0.0029, 0.6522], ["O", 0.2946, 0.9555, 0.5407], ["O", 0.172, 0.2866, 0.7457], ["O", 0.5052, 0.9196, 0.5834], ["O", 0.4027, 0.3493, 0.4675], ["O", 0.1834, 0.6437, 0.5833], ["O", 0.867, 0.8366, 0.537], ["O", 0.9464, 0.1348, 0.75], ["O", 0.1197, 0.0598, 0.5601], ["Ta", 0.5545, 0.7461, 0.697], ["Sc", 0.3505, 0.3887, 0.9155], ["Sc", 0.2745, 0.6425, 0.7291], ["O", 0.0404, 0.8385, 0.8871], ["Sc", 0.7027, 0.8554, 0.5376], ["O", 0.5721, 0.4903, 0.7841], ["O", 0.932, 0.5762, 0.7277], ["Sc", 0.7565, 0.6557, 0.6128], ["Sc", 0.9348, 0.4692, 0.8367], ["O", 0.2654, 0.8357, 0.7584], ["Sc", 0.4088, 0.1147, 0.8919], ["O", 0.8249, 0.571, 0.66], ["Sc", 0.8146, 0.1746, 0.6051], ["Sc", 0.6932, 0.566, 0.8933], ["Sc", 0.1315, 0.5554, 0.7982], ["O", 0.0348, 0.278, 0.9346], ["Sc", 0.2304, 0.1689, 0.7105], ["Ta", 0.8625, 0.4345, 0.7484], ["O", 0.2772, 0.5459, 0.6809], ["O", 0.1253, 0.6595, 0.9822], ["O", 0.6561, 0.1227, 0.4662], ["Sc", 0.712, 0.0212, 0.687], ["Ta", 0.3273, 0.236, 0.6115], ["O", 0.7273, 0.4731, 0.5292], ["Sc", 0.4602, 0.2758, 0.5181], ["Ta", 0.2303, 0.0921, 0.8024], ["O", 0.3367, 0.1699, 0.7692], ["Ta", 0.209, 0.5803, 0.8811], ["O", 0.5909, 0.7803, 0.9543], ["O", 0.6353, 0.7047, 0.7443], ["Sc", 0.4949, 0.4871, 0.8376], ["O", 0.4303, 0.6836, 0.7187], ["O", 0.4833, 0.161, 0.6178], ["Sc", 0.5738, 0.3795, 0.743], ["O", 0.0675, 0.8572, 0.5833], ["O", 0.538, 0.9009, 0.5025], ["O", 0.6886, 0.0837, 0.6276], ["O", 0.8799, 0.7808, 0.719], ["O", 0.1793, 0.2564, 0.6055], ["O", 0.6548, 0.872, 0.7012], ["O", 0.8262, 0.4792, 0.8814], ["Sc", 0.8762, 0.3505, 0.9147], ["O", 0.7209, 0.708, 0.5034], ["Sc", 0.9537, 0.9725, 0.7413], ["Sc", 0.0721, 0.1454, 0.6215], ["O", 0.9336, 0.5175, 0.4936], ["O", 0.9365, 0.7651, 0.9607], ["O", 0.0385, 0.6319, 0.9007], ["O", 0.4616, 0.2451, 0.9297], ["O", 0.7874, 0.7161, 0.8928], ["Sc", 0.4191, 0.8453, 0.5361], ["Ta", 0.9282, 0.6666, 0.6808], ["O", 0.0449, 0.6858, 0.5313], ["O", 0.2983, 0.8253, 0.6057], ["O", 0.556, 0.3752, 0.6767], ["Sc", 0.6042, 0.2772, 0.899], ["O", 0.0134, 0.4326, 0.7852], ["O", 0.6041, 0.2312, 0.7693], ["O", 0.2189, 0.4897, 0.9294], ["O", 0.7304, 0.4367, 0.7196], ["O", 0.5162, 0.4375, 0.5433], ["O", 0.1456, 0.8925, 0.9488], ["O", 0.9244, 0.0371, 0.6014], ["Sc", 0.1557, 0.9622, 0.8915], ["O", 0.5469, 0.0708, 0.6847], ["Sc", 0.9432, 0.7061, 0.7715], ["O", 0.9166, 0.0654, 0.5046], ["Sc", 0.9709, 0.9256, 0.6467], ["O", 0.6657, 0.7582, 0.5822], ["O", 0.4758, 0.8417, 0.6602], ["Ta", 0.2087, 0.9428, 0.5916], ["Sc", 0.0288, 0.2701, 0.7718], ["O", 0.2311, 0.7102, 0.9139], ["O", 0.0601, 0.9012, 0.7021], ["O", 0.1159, 0.6806, 0.7609], ["O", 0.3673, 0.3997, 0.9739], ["O", 0.5675, 0.4325, 0.8871], ["O", 0.1649, 0.1455, 0.4758], ["Sc", 0.6028, 0.5873, 0.5237], ["Ta", 0.0913, 0.747, 0.9355], ["O", 0.3248, 0.2535, 0.6687], ["O", 0.478, 0.6803, 0.5507], ["O", 0.3984, 0.1323, 0.49], ["O", 0.4033, 0.6221, 0.6198], ["Sc", 0.1557, 0.8111, 0.8012], ["O", 0.0599, 0.653, 0.6527], ["O", 0.2032, 0.6772, 0.8355], ["O", 0.2682, 0.5196, 0.7706], ["Sc", 0.7418, 0.8327, 0.7498], ["Sc", 0.5839, 0.0677, 0.5801], ["Ta", 0.0974, 0.245, 0.8849], ["Sc", 0.9631, 0.9687, 0.5512], ["Sc", 0.6605, 0.3708, 0.5702], ["O", 0.1225, 0.9856, 0.6364], ["O", 0.9714, 0.3172, 0.8633], ["O", 0.3406, 0.2305, 0.5534], ["Sc", 0.398, 0.5208, 0.5739], ["O", 0.885, 0.0176, 0.6825], ["Sc", 0.8545, 0.3885, 0.515], ["Sc", 0.7675, 0.7575, 0.9465], ["O", 0.4291, 0.9011, 0.9781], ["O", 0.8814, 0.6234, 0.5764], ["O", 0.8395, 0.3035, 0.7797], ["O", 0.3064, 0.0093, 0.6923], ["O", 0.7158, 0.5937, 0.9524], ["O", 0.3509, 0.5148, 0.8717], ["Sc", 0.3829, 0.4165, 0.6738], ["O", 0.5166, 0.9913, 0.9044], ["O", 0.5886, 0.0743, 0.9797], ["O", 0.7445, 0.185, 0.7015], ["Sc", 0.2549, 0.6665, 0.639], ["Sc", 0.6957, 0.4448, 0.6569], ["O", 0.8804, 0.4002, 0.9721], ["Sc", 0.9345, 0.7253, 0.8678], ["O", 0.5962, 0.215, 0.5446], ["O", 0.9538, 0.3405, 0.718], ["O", 0.2817, 0.5168, 0.5323], ["O", 0.8898, 0.7733, 0.6381], ["O", 0.9803, 0.6326, 0.8234], ["O", 0.2399, 0.7717, 0.6853], ["Sc", 0.883, 0.666, 0.5222], ["Ta", 0.566, 0.9431, 0.9505], ["O", 0.2864, 0.7526, 0.505], ["Sc", 0.7594, 0.1693, 0.759], ["O", 0.5753, 0.5852, 0.4668], ["O", 0.1707, 0.0358, 0.7533], ["Ta", 0.2121, 0.9012, 0.713], ["O", 0.6124, 0.6692, 0.6553], ["O", 0.381, 0.3867, 0.6121], ["Sc", 0.5937, 0.2112, 0.659], ["Sc", 0.9334, 0.1946, 0.6917], ["O", 0.3535, 0.0985, 0.8372], ["Sc", 0.3068, 0.3607, 0.7703], ["O", 0.8178, 0.2801, 0.4768], ["O", 0.6089, 0.6117, 0.8457], ["O", 0.4177, 0.3475, 0.814], ["O", 0.7504, 0.2623, 0.9186], ["Ta", 0.1957, 0.6403, 0.5255], ["Sc", 0.7587, 0.148, 0.5128], ["Sc", 0.2533, 0.1081, 0.5251], ["O", 0.4126, 0.3808, 0.7295], ["O", 0.7044, 0.3042, 0.6248], ["O", 0.6704, 0.5114, 0.6046], ["O", 0.9344, 0.2312, 0.635], ["O", 0.7946, 0.7464, 0.7948], ["Sc", 0.6795, 0.6161, 0.7939], ["O", 0.7187, 0.0219, 0.5486], ["O", 0.3023, 0.0652, 0.6119], ["Sc", 0.509, 0.7521, 0.6093], ["O", 0.5418, 0.1839, 0.859], ["Sc", 0.0237, 0.6998, 0.5927], ["Sc", 0.4751, 0.1986, 0.8069], ["O", 0.732, 0.9279, 0.9529], ["O", 0.2866, 0.0358, 0.9206], ["O", 0.7747, 0.9972, 0.7512]]}, "definitions": "The barrier for holes is the channel's valence edge less the insulator's, and that for electrons is the insulator's conduction edge less the channel's. By our own rule, the glass's valence edge passes over one filled level for every 20 anions, which in oxides usually puts it 0.2 to 0.7 eV under the highest, and with nitrogen can put it further. Its conduction edge passes over up to as many empty levels that are spread over fewer than ten atoms.", "run_times": ["r²SCAN and HSE06 on the channel's crystal in our DFT code (8 atoms): 52 s on 16 vCPUs (AMD EPYC).", "melt, quench and vibrations of the glass with PET-MAD, 5 runs (108 atoms): 968 to 1,028 s each on 4 vCPUs (Intel Xeon).", "r²SCAN relaxation of the glass in our DFT code, 5 runs (108 atoms): 245 to 744 s each on 16 vCPUs (AMD EPYC).", "levels of the glass in our DFT code, once with HSE06 and twice with dielectric-dependent PBE0, 5 runs (108 atoms): 273 to 630 s each on 16 vCPUs (AMD EPYC, Intel Xeon).", "melt and quench of the insulator on the channel with PET-MAD, 10 runs (262 atoms): 671 to 1,793 s each on 16 vCPUs (AMD EPYC, Intel Xeon).", "r²SCAN relaxation of the stack in our DFT code, 10 runs (262 atoms): 370 to 686 s each on 16 vCPUs (AMD EPYC, Intel Xeon).", "melt, quench and vibrations of the glass with PET-MAD, with no result as it passed its time limit: 14,404 s on 4 vCPUs (Intel Xeon)."]}